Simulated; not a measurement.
{"formula": "Ag2InBSe4", "space_group": "I-4", "property": "vacancy", "of": {"defect": "B vacancy", "charge": 0}, "method": {"name": "r²SCAN supercell, relaxed in a fixed cell", "program": "dft", "known_error": "In 25 pure metals the vacancy's energy was 0.3 eV from the measured one on average and up to 1.1 eV off, and five vacancies other than O's in compounds with a gap were 0.2 to 1.1 eV too low; no alloy or metallic compound was checked, and of magnetic compounds only two oxides, whose O vacancies were 0.3 and 0.9 eV too high."}, "notes": ["It is in a supercell of 64 atoms that repeats every 11.9 Å.", "In the compound the chemical potential of B is at most its element's, and wherever it is lower, the vacancy costs less by as much.", "Only the neutral defect was calculated, though in a crystal with a gap a charged one may cost less.", "The remaining notes are on the crystal's structure and ground state.", "r²SCAN puts Cu's and Ag's filled d levels too high, so such a compound's gap is typically 0.6 to 1.1 eV too narrow, and can close."], "values": {"formation_energy_with_its_atom_put_in_its_element_eV": 2.14, "the_same_with_no_atom_moved_eV": 2.51, "element_as": "α-rhombohedral B (space group R-3m)", "change_of_net_moment_muB": null}, "structure": {"cell": {"a": 5.929, "c": 10.691}, "sites": [["Ag", "2a", 0, 0, 0], ["Ag", "2c", 0, 0.5, 0.25], ["In", "2b", 0, 0, 0.5], ["B", "2d", 0, 0.5, 0.75], ["Se", "8g", 0.2073, 0.2938, 0.8573]], "relaxed_in": "r²SCAN", "starting_structure": "a calculated one, made by putting other elements into a structure from the Materials Project or the Crystallography Open Database and relaxing it with the learned potential PET-OMat"}, "ground_state": {"method": "r²SCAN", "program": "dft", "energy_above_hull_meV_per_atom": 32, "magnetic_order": "none"}, "notes_on_the_results": {"notes": ["Relaxing moves the nearest atoms: 4 Se by 0.01 Å outwards.", "It has no moment in this cell, where both spins share an odd number of electrons equally, though a lone vacancy would have at least one unpaired. The crystal's gap in r²SCAN is 0.94 eV, and the vacancy leaves 3.0 empty states about 0.1 eV above the valence band.", "A learned potential (PET-OMat) gave DFT its first guess, and found no other low minimum by pushing the atoms around this vacancy. Three further starting structures for DFT had a new bond between two of the vacancy's anions, or one anion moved into the empty site. Those gave no clearly lower form. Also relaxed: the same site from a starting structure with bonded anions, at the same energy (its largest move is Se's 0.51 Å and its shortest new contact is Se–Se at 2.46 Å). A hybrid might put the form with bonded anions lowest, since a functional without exact exchange favours holes that are spread out. HSE with 34.5% exact exchange and spin–orbit coupling puts the Te–Te pair of CdTe's Cd vacancy 0.52 eV under the tetrahedral form (Kavanagh et al., arXiv:2103.00984)."]}, "run_times": {"this_property": ["The learned potential PET-OMat, relaxations of a supercell with a vacancy (63 atoms, 1 defect position): 34 s on 16 vCPUs (AMD EPYC).", "r²SCAN relaxation in a fixed cell, 6 runs (2×2×2 k-mesh): from 33 s (63 atoms, 5 steps) to 3.0 min (63 atoms, 17 steps) on 16 vCPUs (AMD EPYC), summing to 8.7 min.", "r²SCAN single point, 11 runs (63 atoms): from 21 s (2×2×2 k-mesh) to 2.5 min (32 k-points, spin-polarised) on 16 vCPUs (AMD EPYC), summing to 12 min.", "r²SCAN single point (8 atoms, 4×4×4 k-mesh): 7 s on 4 vCPUs (AMD EPYC).", "Together these used 5.6 vCPU-hours.", "Its runs, timed or not, include those on the perfect crystal, but not any shared ones behind its element's energy."]}}